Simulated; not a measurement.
{"formula": "K2ThSb2O6", "space_group": "P-3m1", "property": "relaxed structure and formation energy", "method": {"name": "r²SCAN+rVV10", "program": "our DFT code"}, "notes": ["The values with spin–orbit coupling rest on a further run, with no atom moved. All the others leave it out. In our tests on ThN and ThTe, the coupling raised the formation energy by 0.01 eV per atom in our DFT code, but by 0.06 and 0.03 in VASP.", "The hull is built from a list of measured and predicted phases of these elements, in the same method. Most of those were relaxed by a learned potential and then loosely by DFT, which in a few left the potential's cell as it was.", "In our tests the cohesive energies of Th to Cm missed by up to 1 eV per atom.", "The formation energy is relative to bcc K, fcc Th, rhombohedral Sb and O₂ molecules.", "Our list of phases has no other structure of this formula, so none was compared.", "Thorium has no stable isotope, so this crystal is radioactive.", "The gap in r²SCAN+rVV10 is typically 20 to 30% too narrow, by our tests."], "values": {"formation_energy_eV_per_atom": -2.307, "energy_above_hull_meV_per_atom": 85, "cohesive_energy_eV_per_atom": 5.11, "band_gap_eV": 3.63, "gap_is_direct": false, "least_direct_gap_eV": 3.86, "density_g_per_cm3": 4.66, "volume_Å3_per_atom": 21.04, "magnetic_order": "none", "formation_energy_with_spin_orbit_eV_per_atom": -2.303, "band_gap_with_spin_orbit_eV": 3.6, "least_direct_gap_with_spin_orbit_eV": 3.75, "dimensions_of_bonding": 3, "is_polar": false, "nearest_neighbours_Å": {"Sb–O": 1.94, "Th–O": 2.29, "K–O": 2.88}, "neighbours": {"K": "9 O (3 at 2.88 and 6 at 3.08 Å)", "Th": "6 O at 2.29 Å [ThO₆ octahedron]", "Sb": "3 O at 1.94 Å [SbO₃ trigonal pyramid]", "O": "1 Sb at 1.94 Å, 1 Th at 2.29 Å and 3 K (1 at 2.88 and 2 at 3.08 Å)"}, "shortest_distances_of_other_pairs_Å": {"K–Sb": 3.39, "K–Th": 3.71}, "lowest_mixture_of_other_formulas": [{"formula": "KSbO2", "space_group": "C2/c", "share_of_atoms": 0.727, "formation_energy_eV_per_atom": -1.696, "structure_is_from": "the Materials Project"}, {"formula": "ThO2", "space_group": "Fm-3m", "share_of_atoms": 0.273, "formation_energy_eV_per_atom": -4.249, "structure_is_from": "the Materials Project"}], "energy_above_that_mixture_meV_per_atom": 85}, "structure": {"cell": {"a": 6.148, "c": 7.07}, "sites": [["K", "2d", "1/3", "2/3", 0.1547], ["Th", "1a", 0, 0, 0], ["Sb", "2d", "1/3", "2/3", 0.6755], ["O", "6i", 0.179, 0.821, 0.8202]], "relaxed_in": "r²SCAN+rVV10", "before_relaxation": {"source": "a calculated one from the Alexandria database", "space_group": "C2/m", "cell": {"a": 10.817, "b": 6.248, "c": 7.405, "beta": 93.05}, "sites": [["K", "4i", 0.328, 0, 0.8421], ["Th", "2a", 0, 0, 0], ["Sb", "4i", 0.3448, 0, 0.3092], ["O", "4i", 0.1849, 0, 0.17], ["O", "8j", 0.0817, 0.2668, 0.8271]]}}, "notes_on_the_results": {"notes": ["DFT reaches this structure both by itself and after a learned potential has taken the relaxation's first steps. No distortion of lower symmetry was looked for, except any that an order of spins or orbitals brings, so the crystal may be unstable against one.", "The crystal's relaxation began in space group C2/m with 11 atoms in the primitive cell, and ended within 0.03 Å of the higher symmetry of space group P-3m1.", "Through its 6 O, Th shares corners with 6 Sb. Through its 3 O, Sb shares corners with 3 Th. That count leaves out K.", "The strongest bonds, judged by their lengths, form a three-dimensional network only if contacts that aren't among the listed neighbours are counted too, of which the shortest is K–Sb at 3.68 Å.", "No moments survive from a start with parallel spins.", "The band gap is indirect, from L to K. The least direct gap lies at K."], "on_the_method": {"known_error": "On compounds with a large volume per atom in our tests, it missed measured formation enthalpies by 0.06 eV per atom and volumes by 1.7% on average. Its competing phases and elements may have used any of our builds. Put on one zero, their energies agreed within 0.13 meV per atom in nine of ten, but about one magnetic run in fifty ended in another state."}}, "run_times": {"relaxation_and_ground_state": ["The learned potential PET-MAD, first guess at the structure, which DFT may not use (11 atoms): 16 s on 4 vCPUs (AMD EPYC).", "Our DFT code, r²SCAN+rVV10 single point, 3 runs (11 atoms): from 13 s (36 k-points) to 21 s (36 k-points, spin-polarised) on 4 vCPUs (Intel Xeon), summing to 54 s.", "Our DFT code, r²SCAN+rVV10 relaxation, 4 runs (11 atoms): from 5 s (36 k-points, 5 steps) to 12 s (180 k-points, 2 steps) on 16 vCPUs, summing to 34 s.", "Our DFT code, r²SCAN+rVV10 single point with band energies, 2 runs (11 atoms, 48 k-points): 10 s (bands at 91 k-points) and 10 s (bands at 68 k-points) on 16 vCPUs (Intel Xeon).", "Our DFT code, r²SCAN+rVV10 single point with band energies (11 atoms, 48 k-points, bands at 10 k-points): 16 s on 4 vCPUs (Intel Xeon).", "Our DFT code, r²SCAN+rVV10+SOC single point with band energies (11 atoms, 36 k-points, bands at 12 k-points): 15 s on 16 vCPUs (Intel Xeon).", "Together these used 24 vCPU-minutes."]}}